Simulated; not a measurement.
{"material": "AlN with Lu on 50% of the cation sites, stress-free", "series": ["AlN with 24 X on cation sites, in a cell of 48 formula units, stress-free: the element X changes", "AlN with n Lu on cation sites, in a cell of 48 formula units, stress-free: the number n changes"], "method": "Plane-wave PAW DFT in our DFT code, with static nuclei, in a neutral periodic cell of 48 formula units, Al24Lu24N48. Structures were searched with the learned potential PET-MAD, which also proposed the steps, and relaxed on r²SCAN+rVV10's forces at the k-point (¼, ¼, ¼). Values in r²SCAN, PBEsol and LDA are each relaxed again in that functional, on its own lattice, and HSE06's are single points on the r²SCAN+rVV10 structures. Energies, gaps and charges are taken on four k-points that include Γ, after a search for lower electronic states, which also tries spin in the main method, and in the others if the gap is narrow. A gap is between the last filled and the first empty level there, a defect's included. The smooth cutoff is centred at 570 eV, or 510 eV in HSE06. The cell's size and c/a are free, and it keeps its hexagonal or cubic shape. The cations are in one fixed quasi-random arrangement. VASP 6.6.1 repeated the r²SCAN+rVV10 points at (¼, ¼, ¼) and 600 eV. Coordinations are Hoppe's effective ones, with their weighted bond lengths. The layered structure is the wurtzite's own cell, relaxed with each column's mean buckling held at zero, so it needn't be a minimum. Rock salt and zinc blende have a quasi-random arrangement of their own. Two cells' levels are lined up by the mean electrostatic potential at their N atoms. There is no vibrational, surface or interface energy.", "known_errors": ["The checks against measurements give mean differences, for r²SCAN+rVV10 unless another method is named. Our marks were set beforehand. A value's is in brackets, and changes between compositions or stresses have to be within 50% of their size, with 80% going the right way.", "The lattice constant a, against AlScN and GaScN films: 0.8% off on 13 values (mark 1%); the changes are 31% off; 9 of 9 go the right way. This met our marks.", "The ratio c/a, against AlScN, AlBN, GaScN and ZnMgO films: 0.9% off on 20 values (mark 1.5%); the changes are 33% off; 12 of 12 go the right way. This met our marks.", "The HSE06 gap, against AlScN, AlBN, AlYN and ZnMgO films: 12% off on 13 values (mark 10%); the changes are 39% off; 7 of 8 go the right way. This missed our marks.", "The dopant's share past which rock salt is lower than wurtzite, against where it first appears in films: 33% off on 4 values (mark 25%). This missed our marks. It's 49% against 35 to 40% in AlScN, 37% against 58% in ZnMgO, and 19% against 30% in AlCrN.", "Other dopants weren't checked, nor the effects of vacancies or strain.", "VASP's r²SCAN+rVV10 differs by 1% on 7 energies (of 339 meV per formula unit on average).", "In undoped crystals, on 33 energies (of 350 meV per formula unit on average), the differences from the RPA are 3% for r²SCAN+rVV10, 5% for r²SCAN, 9% for PBEsol, 6% for LDA and 4% for HSE06.", "A doped cell's stress-free phases are searched twice, the second time harder. So a lower form may remain.", "Another quasi-random arrangement of the dopants changed 36 energies between phases by 5% on average, and 27 meV per formula unit at most."], "energy_over_the_wurtzite_phase_meV_per_formula_unit": {"layered hexagonal (held flat)": {"r²SCAN+rVV10": 109.5, "r²SCAN": 116.5, "PBEsol": 81.7, "LDA": 77.5, "HSE06": 116.5, "r²SCAN+rVV10 in VASP": 112.7, "methods_agree_on_the_sign": "yes"}, "rock salt": {"r²SCAN+rVV10": 149.2, "r²SCAN": 195.7, "PBEsol": 97.2, "LDA": 82.0, "HSE06": 182.6, "r²SCAN+rVV10 in VASP": 147.4, "methods_agree_on_the_sign": "yes"}, "zinc blende": {"r²SCAN+rVV10": 145.4, "r²SCAN": 142.5, "PBEsol": 137.4, "LDA": 142.0, "HSE06": 151.8, "r²SCAN+rVV10 in VASP": 146.8, "methods_agree_on_the_sign": "yes"}}, "lowest_of_these": {"r²SCAN+rVV10": "wurtzite", "r²SCAN": "wurtzite", "PBEsol": "wurtzite", "LDA": "wurtzite", "HSE06": "wurtzite", "r²SCAN+rVV10 in VASP": "wurtzite"}, "changes": {"from": "AlN, stress-free", "the layered hexagonal (held flat) phase's energy over the wurtzite phase's, in meV per formula unit": {"r²SCAN+rVV10": -107.9, "r²SCAN": -110.9, "PBEsol": -103.0, "LDA": -103.7, "HSE06": -99.4, "methods_agree_on_the_sign": "yes"}, "the rock salt phase's energy over the wurtzite phase's, in meV per formula unit": {"r²SCAN+rVV10": -151.7, "r²SCAN": -146.5, "PBEsol": -111.5, "LDA": -112.0, "HSE06": -107.8, "methods_agree_on_the_sign": "yes"}, "the zinc blende phase's energy over the wurtzite phase's, in meV per formula unit": {"r²SCAN+rVV10": 97.5, "r²SCAN": 94.2, "PBEsol": 92.9, "LDA": 96.9, "HSE06": 99.5, "methods_agree_on_the_sign": "yes"}, "the wurtzite phase's gap, in eV": {"r²SCAN+rVV10": -1.72, "r²SCAN": -1.69, "PBEsol": -1.4, "LDA": -1.73, "HSE06": -1.69, "methods_agree_on_the_sign": "yes"}, "the wurtzite phase's last filled and first empty levels, in eV": {"HSE06": [0.21, -1.48]}}, "phases": {"wurtzite": {"search": "PET-MAD relaxed 51 starts, of which 51 kept this phase, and r²SCAN+rVV10 refined 2.", "r²SCAN+rVV10": {"a_A": 3.441, "c_A": 5.083, "c_over_a": 1.477, "mean_u": 0.4058, "least_and_most_buckling_of_a_column_A": [0.25, 0.67], "volume_per_cation_site_A3": 26.06, "by_element": {"Al": {"coordination": 3.9, "bond_A": 1.922, "bader_charge_e": 2.48}, "Lu": {"coordination": 4.1, "bond_A": 2.187, "bader_charge_e": 1.92}, "N": {"coordination": 3.5, "bond_A": 2.012, "bader_charge_e": -2.2}}}, "r²SCAN": {"a_A": 3.445, "c_A": 5.109}, "PBEsol": {"a_A": 3.446, "c_A": 5.061}, "LDA": {"a_A": 3.42, "c_A": 4.998}, "gap_eV": {"r²SCAN+rVV10": 3.17, "r²SCAN": 3.21, "PBEsol": 2.71, "LDA": 2.69, "HSE06": 3.94}}, "layered hexagonal (held flat)": {"r²SCAN+rVV10": {"a_A": 3.58, "c_A": 4.551, "c_over_a": 1.271, "mean_u": 0.5, "least_and_most_buckling_of_a_column_A": [0.0, 0.0], "volume_per_cation_site_A3": 25.25, "by_element": {"Al": {"coordination": 4.1, "bond_A": 1.986, "bader_charge_e": 2.49}, "Lu": {"coordination": 4.7, "bond_A": 2.216, "bader_charge_e": 1.93}, "N": {"coordination": 4.1, "bond_A": 2.08, "bader_charge_e": -2.21}}}, "r²SCAN": {"a_A": 3.593, "c_A": 4.562}, "PBEsol": {"a_A": 3.584, "c_A": 4.53}, "LDA": {"a_A": 3.554, "c_A": 4.485}, "gap_eV": {"r²SCAN+rVV10": 1.39, "r²SCAN": 1.59, "PBEsol": 0.97, "LDA": 0.86, "HSE06": 2.17}, "last_filled_and_first_empty_levels'_shifts_from_the_wurtzite_phase_eV": {"HSE06": [1.19, -0.58]}}, "rock salt": {"search": "PET-MAD relaxed 51 starts, of which 51 kept this phase, and r²SCAN+rVV10 refined 4.", "r²SCAN+rVV10": {"a_A": 4.46, "volume_per_cation_site_A3": 22.18, "by_element": {"Al": {"coordination": 5.1, "bond_A": 2.074, "bader_charge_e": 2.49}, "Lu": {"coordination": 5.8, "bond_A": 2.288, "bader_charge_e": 1.94}, "N": {"coordination": 5.1, "bond_A": 2.16, "bader_charge_e": -2.22}}}, "r²SCAN": {"a_A": 4.475}, "PBEsol": {"a_A": 4.45}, "LDA": {"a_A": 4.41}, "gap_eV": {"r²SCAN+rVV10": 1.4, "r²SCAN": 1.49, "PBEsol": 0.88, "LDA": 0.77, "HSE06": 2.18}, "last_filled_and_first_empty_levels'_shifts_from_the_wurtzite_phase_eV": {"HSE06": [1.0, -0.76]}}, "zinc blende": {"search": "PET-MAD relaxed 51 starts, of which 51 kept this phase, and r²SCAN+rVV10 refined 2.", "r²SCAN+rVV10": {"a_A": 4.725, "volume_per_cation_site_A3": 26.37, "by_element": {"Al": {"coordination": 4.0, "bond_A": 1.932, "bader_charge_e": 2.47}, "Lu": {"coordination": 4.0, "bond_A": 2.172, "bader_charge_e": 1.9}, "N": {"coordination": 3.6, "bond_A": 2.013, "bader_charge_e": -2.19}}}, "r²SCAN": {"a_A": 4.735}, "PBEsol": {"a_A": 4.725}, "LDA": {"a_A": 4.682}, "gap_eV": {"r²SCAN+rVV10": 2.94, "r²SCAN": 2.98, "PBEsol": 2.5, "LDA": 2.49, "HSE06": 3.71}, "last_filled_and_first_empty_levels'_shifts_from_the_wurtzite_phase_eV": {"HSE06": [-0.06, -0.29]}}}, "r²SCAN+rVV10_structure_of_the_wurtzite_phase": {"cell_A": [[10.324, 0.0, 0.0], [0.0, 11.921, 0.0], [0.0, 0.0, 10.165]], "fractional_positions": {"Al": "0.9934 0.0079 0.0017; 0.1639 0.2407 0.9974; 0.9962 0.0175 0.5061; 0.1426 0.2568 0.5102; 0.9922 0.1762 0.7565; 0.1514 0.4072 0.7567; 0.9893 0.6626 0.2652; 0.9868 0.4883 0.5172; 0.9920 0.6565 0.7455; 0.3388 0.1817 0.2663; 0.5052 0.4111 0.2650; 0.5180 0.2531 0.5076; 0.5187 0.9233 0.2625; 0.5105 0.9260 0.7505; 0.8327 0.2512 0.9911; 0.6742 0.0089 0.5092; 0.8343 0.2504 0.5176; 0.6759 0.1684 0.7492; 0.8282 0.4115 0.7505; 0.6655 0.4906 0.9991; 0.8336 0.9126 0.2703; 0.6819 0.4948 0.5110; 0.8324 0.7229 0.5087; 0.6827 0.6564 0.7596", "Lu": "0.9952 0.1658 0.2417; 0.1541 0.4094 0.2406; 0.9866 0.4937 0.9802; 0.1552 0.7512 0.0054; 0.1578 0.9274 0.2417; 0.1454 0.7531 0.4900; 0.1623 0.9264 0.7507; 0.3422 0.0133 0.0097; 0.5047 0.2541 0.9949; 0.3428 0.0099 0.4801; 0.3298 0.1743 0.7264; 0.5092 0.4199 0.7331; 0.3326 0.4892 0.9997; 0.5071 0.7522 0.9807; 0.3370 0.6686 0.2567; 0.3247 0.4813 0.4897; 0.5205 0.7541 0.5096; 0.3247 0.6642 0.7366; 0.6860 0.0010 0.9920; 0.6662 0.1625 0.2535; 0.8248 0.4183 0.2542; 0.8420 0.7545 0.9987; 0.6697 0.6647 0.2412; 0.8392 0.9145 0.7182", "N": "0.9711 0.9943 0.1895; 0.1833 0.2320 0.1862; 0.9898 0.1734 0.4561; 0.1313 0.4069 0.4521; 0.0017 0.0294 0.6897; 0.1377 0.2591 0.6947; 0.9973 0.1688 0.9509; 0.1581 0.3935 0.9489; 0.9885 0.5182 0.1915; 0.1469 0.7436 0.2308; 0.9786 0.6424 0.4533; 0.1468 0.9366 0.4559; 0.9936 0.4925 0.7111; 0.1395 0.7476 0.7054; 0.9984 0.6638 0.9271; 0.1565 0.9342 0.9758; 0.3613 0.0183 0.2342; 0.4896 0.2587 0.2134; 0.3313 0.1998 0.4632; 0.5280 0.4097 0.4604; 0.3514 0.9915 0.6978; 0.5236 0.2437 0.6948; 0.3211 0.1799 0.9373; 0.5134 0.4247 0.9408; 0.3447 0.4865 0.2311; 0.5015 0.7720 0.2063; 0.3352 0.6674 0.4772; 0.5308 0.9281 0.4481; 0.3080 0.4825 0.7082; 0.5270 0.7536 0.7261; 0.3277 0.6645 0.9574; 0.5077 0.9268 0.9338; 0.6782 0.9831 0.2078; 0.8289 0.2537 0.1765; 0.6765 0.1687 0.4657; 0.8322 0.4075 0.4706; 0.6602 0.0116 0.6981; 0.8329 0.2517 0.7043; 0.6842 0.1733 0.9377; 0.8101 0.4034 0.9386; 0.6448 0.4886 0.1867; 0.8501 0.7584 0.2166; 0.6829 0.6476 0.4524; 0.8377 0.9229 0.4665; 0.6893 0.5069 0.6949; 0.8343 0.7271 0.6941; 0.6794 0.6453 0.9507; 0.8606 0.9231 0.9285"}}, "run_times": ["one phase's search with PET-MAD, and its r²SCAN+rVV10 relaxations in our DFT code, 3 runs (96 atoms): 75 to 122 s each on 16 vCPUs (AMD EPYC).", "one phase's search with PET-MAD, and its r²SCAN+rVV10 relaxations in our DFT code, 3 runs (96 atoms): 231 to 480 s each on 8 vCPUs (AMD EPYC).", "one route's r²SCAN+rVV10 relaxations and elastic bands in our DFT code, with starts and steps from PET-MAD (96 atoms): 430 s on 16 vCPUs (AMD EPYC).", "r²SCAN+rVV10 single points in our DFT code, with a search for lower electronic states and Bader charges (96 atoms): 357 s on 16 vCPUs (AMD EPYC).", "the phases, bands and saddle relaxed again in r²SCAN, in our DFT code, with steps from PET-MAD (96 atoms): 1,922 s on 8 vCPUs (AMD EPYC).", "r²SCAN single points in our DFT code, with a search for lower electronic states (96 atoms): 114 s on 16 vCPUs (AMD EPYC).", "the phases, bands and saddle relaxed again in PBEsol, in our DFT code, with steps from PET-MAD (96 atoms): 877 s on 8 vCPUs (AMD EPYC).", "PBEsol single points in our DFT code, with a search for lower electronic states (96 atoms): 62 s on 16 vCPUs (AMD EPYC).", "the phases, bands and saddle relaxed again in LDA, in our DFT code, with steps from PET-MAD (96 atoms): 613 s on 8 vCPUs (AMD EPYC).", "LDA single points in our DFT code, with a search for lower electronic states (96 atoms): 83 s on 16 vCPUs (AMD EPYC).", "HSE06 single points in our DFT code, with a search for lower electronic states (96 atoms): 128 s on one H200."]}